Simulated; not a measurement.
{"what": "The passage of one Ti atom through monolayer 1T-PtSe₂ with one Pt vacancy.", "series": ["Metals through monolayer 1T-PtSe₂ with one Pt vacancy (the metal changes)", "Ti through openings in monolayer 1T-PtSe₂ (the opening changes)", "Ti through sheets with one metal vacancy (the sheet changes)"], "method": "Plane-wave PAW DFT in our DFT code, with a smooth cutoff about 570 eV, Gaussian smearing of 0.01 eV, a dipole correction and a search for lower electronic states at each minimum and top. Structures, and every value that names no other method, are from r²SCAN+rVV10 on Γ alone, at its own lattice constant. The values of HSE06+rVV10, rev-vdW-DF2, RPBE are single points at those structures, and not their own minima or saddles. HSE06's rVV10 has our DFT code's own fitted damping. RPBE has no dispersion. Each value under energies includes the change that r²SCAN+rVV10 gave on a Γ-centred 3×3 k-mesh. The periodic cell is neutral, with one guest, and the sheet free-standing, with no substrate, metal film or field. Energies are static, with no zero-point or thermal terms, and with collinear spin and no spin–orbit coupling.", "search": "The learned potential PET-MAD-S 1.6 proposed the structures: it dropped the atom on up to ten spots of each face (or of one, where they're alike) and put it at 16 random places in the sheet, all within 2.7 Å of the defect's middle, and relaxed 4 ways through, of which 1 had its minima relaxed in DFT. The minima and tops given here were then relaxed in r²SCAN+rVV10, with every atom free and the cell fixed, the tops by a climbing elastic band. The atom was also dropped into the widest channel, and straight over the potential's best landing, in r²SCAN+rVV10 itself. The path is the lowest over all those hops, which may be joined through copies by symmetry. Hops that looked far lower than the highest weren't climbed. No path was tried on which the atom stays behind in place of one of the sheet's, so a lower route may exist. In the empty opening one Se has moved into the Pt site. If no minimum had that Se back and the guest on that site, one was started so.", "lab_check": "The barriers are unchecked, as we found no measured one for a metal's passage through a known opening. Against related measurements, mostly on supported sheets or bulk crystals, r²SCAN+rVV10 missed two of our marks. Taking a top under the free atom's energy plus 0.3 eV as passable, it gave 4 of 5 reported outcomes (3 of them inferred with DFT's help), but not the only one that was blocked, Au at bilayer silica. For K on graphene it gave a binding 46% (0.46 eV) stronger, and a height just over 7% lower, than those on graphite, against marks of 25% and 7%. It met our marks on 6 bond lengths in graphene's holes (1.2% off on average; 4 are EXAFS fits of N-doped carbon powders) and on adatoms' sites and magnetism (5 of 6 right, but not Co's site).", "known_errors": "The search can miss a lower path or minimum. A second one, with other random starts and twice the effort, moved 5 of 58 random cases' barriers by over 0.1 eV: one down by 0.4 eV (53%), and four up by 8 to 14%. Another learned potential led DFT to a barrier over 0.1 eV lower in 2 of 27 (by 4 to 5%), and to such a deeper minimum in 1 of 28 (by 7% of its binding). Cells about twice as large moved 10 barriers by 0.05 eV on average (1.5% of their mean, but 45% of the smallest), and their binding energies by up to 7%, though the cases that depend most on the k-mesh weren't among them. In 4 cases VASP, on the same structures, differed by up to 0.02 eV in the barrier (at most 8%) and up to 0.13 eV in the binding energy (29% of that one).", "definitions": "A minimum counts if the guest has pulled none of the sheet's atoms from its place and lies within 3.5 Å of the defect's axis, or else only where no other was found. A landing is the lowest such one that an atom dropped from that side relaxed into, which can lie within the sheet, or at which the proposed paths stopped at over 1.8 Å from the middle on that side, if the way from there has the same top. A barrier is the path's top over that landing, so it leaves out the energy to get away again afterwards. The binding energy is the free atom's and the empty sheet's, less that of the deepest minimum that counts, which needn't lie on the path. A height is over the sheet's middle plane, as that lies about the atom. The solid metal is hcp Ti. Here the atoms also count as in their places if all are within 1 Å of their sites in the perfect lattice, though moves and changed bonds count from the rebuilt empty opening.", "doubts": ["Some of these results are doubtful; see the notes after them."], "empty_sheet": {"cell": "Se32Pt15", "unstrained_lattice_constant_A": 3.684, "faces_are_alike": false, "widest_straight_channel_radius_to_the_nuclei_A": 1.81, "cell_moment_muB": {"r²SCAN+rVV10": 0.0, "HSE06+rVV10": 0.0, "rev-vdW-DF2": 0.0, "RPBE": 0.0}, "highest_filled_and_lowest_empty_level_from_the_upper_vacuum_eV": {"r²SCAN+rVV10": [-5.44, -4.6], "HSE06+rVV10": [-5.63, -4.49]}, "about": "This is the lowest form that was found from starts near the plain cut. One whose atoms have hopped to other sites could be lower.", "largest_move_as_the_opening_relaxed_A": 2.25, "rebuilt": "Its lowest form that was found, which is used here, has moved one Se from a height of -1.3 to -0.2 Å."}, "free_atom_moment_muB": {"r²SCAN+rVV10": 4.0, "HSE06+rVV10": 2.0, "rev-vdW-DF2": 3.47, "RPBE": 3.67}, "outcome": "From above the atom relaxes as far as it does from below, so no barrier was found on the way in. What holds it back is the depth of its minimum. From below, another drop stopped further out, at a height of -1.3 Å and 4.6 eV higher in r²SCAN+rVV10, and the hop in from there wasn't climbed.", "energies": {"barrier_from_above_eV": {"r²SCAN+rVV10": 0.0}, "barrier_from_below_eV": {"r²SCAN+rVV10": 0.0}, "binding_energy_eV": {"r²SCAN+rVV10": 10.51, "HSE06+rVV10": 10.38, "rev-vdW-DF2": 10.24, "RPBE": 9.58}, "deepest_minimum_over_the_solid_metal_eV": {"r²SCAN+rVV10": -5.63}}, "agreement": {"binding_energy": "The 4 functionals span 0.93 eV (9% of r²SCAN+rVV10's value), and agree on the sign."}, "landing_from_above": {"height_A": 0.0, "nearest_neighbours_A": {"Se": [2.48, 2.48, 2.58, 2.59, 2.72, 2.72]}, "guest_hirshfeld_moment_muB": 0.0, "guest_bader_charge_e": 1.73, "sheet_bonds_opened": ["Se–Se from 2.60 to 3.42 Å", "Se–Se from 2.61 to 5.12 Å", "Se–Se from 2.68 to 3.79 Å", "Se–Se from 2.68 to 3.66 Å", "Se–Se from 2.60 to 3.69 Å"], "sheet_bonds_made": ["Pt–Se from 3.55 to 2.51 Å", "Pt–Se from 3.55 to 2.53 Å"], "largest_move_of_a_sheet_atom_A": 2.3, "cell_moment_muB": {"r²SCAN+rVV10": 0.0, "HSE06+rVV10": 0.0, "rev-vdW-DF2": 0.0, "RPBE": 0.0}, "highest_filled_and_lowest_empty_level_from_the_upper_vacuum_eV": {"r²SCAN+rVV10": [-5.8, -4.54], "HSE06+rVV10": [-6.03, -4.34]}}, "structures": {"about": "Cartesian positions in Å, from r²SCAN+rVV10, of the guest and of 24 of the sheet's atoms about its way.", "cell": [[14.737, 0.0, 0.0], [-7.368, 12.763, 0.0], [0.0, 0.0, 17.0]], "empty": ["Se 1.89 -1.15 1.36", "Se 0.00 -0.21 -0.15", "Pt -1.84 3.14 -0.05", "Se 0.00 2.02 1.21", "Se -1.96 1.08 -1.46", "Se -1.82 5.26 1.28", "Se -3.68 4.21 -1.35", "Pt 1.82 -3.24 0.06", "Pt 3.67 -0.04 -0.03", "Se 3.62 -2.17 -1.35", "Pt 1.84 3.14 -0.05", "Se 3.67 2.09 1.30", "Se 1.96 1.08 -1.46", "Se 0.00 4.22 -1.39", "Se -5.50 -1.11 1.29", "Se -3.75 -4.32 1.33", "Pt -3.67 -0.04 -0.03", "Se -1.89 -1.15 1.36", "Se -3.62 -2.17 -1.35", "Se -3.67 2.09 1.30", "Se -5.51 1.01 -1.34", "Pt -1.82 -3.24 0.06", "Se 0.00 -4.28 1.34", "Se -1.82 -5.30 -1.30"], "landing_from_above": ["Ti -0.34 0.00 0.00", "Se 1.79 -1.06 1.31", "Se 0.01 -2.14 -1.40", "Pt -1.82 3.16 -0.02", "Se 0.01 2.14 1.40", "Se -1.94 1.11 -1.55", "Se -1.83 5.27 1.31", "Se -3.66 4.24 -1.33", "Pt 1.84 -3.18 -0.02", "Pt 3.64 0.00 0.00", "Se 3.68 -2.12 -1.33", "Pt 1.83 3.18 0.02", "Se 3.68 2.12 1.33", "Se 1.79 1.06 -1.31", "Se 0.01 4.25 -1.33", "Se -5.49 -1.04 1.32", "Se -3.66 -4.24 1.33", "Pt -3.64 0.00 0.00", "Se -1.94 -1.10 1.55", "Se -3.67 -2.13 -1.32", "Se -3.67 2.13 1.32", "Se -5.49 1.04 -1.32", "Pt -1.82 -3.16 0.02", "Se 0.02 -4.24 1.33", "Se -1.83 -5.27 -1.31"]}, "notes_on_the_results": {"doubts": ["The finer k-mesh moved r²SCAN+rVV10's binding energy from 10.12 to 10.51 eV, so it probably depends on the cell's size too."]}, "run_times": ["relaxation with r²SCAN+rVV10 in our DFT code (3 atoms): 9 s on 8 vCPUs (AMD EPYC).", "starting structures, relaxed by the learned potential PET-MAD-S 1.6 (47 atoms): 36 s on 4 vCPUs (AMD EPYC).", "r²SCAN+rVV10 relaxations in our DFT code, with searches for lower electronic states, 36 runs (47 to 48 atoms): 65 to 1,182 s each on 16 vCPUs (AMD EPYC, Intel Xeon).", "a search for resting places and paths, by the learned potential PET-MAD-S 1.6 (48 atoms): 836 s on 8 vCPUs (AMD EPYC).", "single points in our DFT code, with searches for lower electronic states, by r²SCAN+rVV10, rev-vdW-DF2, RPBE, 4 runs (1 to 48 atoms): 329 to 674 s each on 16 vCPUs (AMD EPYC).", "HSE06+rVV10 single point in our DFT code, started from r²SCAN+rVV10's, with searches for lower electronic states, 3 runs (1 to 48 atoms): 21 to 75 s each on one H200.", "HSE06+rVV10 single point in our DFT code, started from r²SCAN+rVV10's, with searches for lower electronic states (48 atoms): 34 s on one H100.", "r²SCAN+rVV10 single points of the free atom in our DFT code, from 2 starts of its spin, with searches for lower electronic states (1 atoms): 139 s on 8 vCPUs (AMD EPYC).", "rev-vdW-DF2 single points of the free atom in our DFT code, from 2 starts of its spin, with searches for lower electronic states (1 atoms): 98 s on 8 vCPUs (AMD EPYC).", "RPBE single points of the free atom in our DFT code, from 2 starts of its spin, with searches for lower electronic states (1 atoms): 67 s on 8 vCPUs (AMD EPYC).", "HSE06+rVV10 single points of the free atom in our DFT code, from 2 starts of its spin, with searches for lower electronic states (1 atoms): 288 s on 8 vCPUs (AMD EPYC).", "r²SCAN+rVV10 relaxation of the solid metal in our DFT code (2 atoms): 13 s on 8 vCPUs (AMD EPYC)."]}